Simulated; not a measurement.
{"formula": "NaLi2CoF6", "space_group": "P1", "property": "refractive index and optical absorption", "method": {"name": "r²SCAN+U by independent particles, moved to HSE06's gap, without excitons, local fields, phonons or spin–orbit coupling", "program": "dft", "known_error": "We have no test on magnets, and in our tests on 54 other crystals with direct gaps over 1.2 eV, it missed the refractive index measured below the gap by 3% on average."}, "notes": ["In a magnet one shift for all transitions is crude, and those within an ion's own shell, which colour many such crystals, are missing.", "The onsets share the error of HSE06's gap. In our tests on 44 magnetic insulators of 3d metals, HSE06 missed the measured gap, mostly an edge of absorption, by 0.7 eV on average, and was usually too wide.", "The remaining notes are on the crystal's structure and ground state.", "In our tests on five chlorides and bromides, the gap in r²SCAN with a U was up to 1.5 eV too narrow. We have tested no fluoride, whose gap may be several eV too narrow.", "r²SCAN+U can choose the wrong magnetic order, or give one to a crystal that really has none.", "With a U, an order of the d orbitals can distort a crystal far more than it really does."], "caution": "The crystal's structure or ground state is in some doubt; see the notes after the results.", "structure": {"cell": {"a": 5.079, "b": 5.154, "c": 5.51, "alpha": 62.84, "beta": 63.99, "gamma": 60.79}, "sites": [["Na", "1a", 0, 0, 0], ["Li", "1a", 0.2177, 0.186, 0.3775], ["Li", "1a", 0.7181, 0.7233, 0.8537], ["Co", "1a", 0.5075, 0.5097, 0.4662], ["F", "1a", 0.1205, 0.7692, 0.6705], ["F", "1a", 0.3178, 0.5557, 0.2151], ["F", "1a", 0.4302, 0.1179, 0.671], ["F", "1a", 0.5633, 0.9, 0.1956], ["F", "1a", 0.7455, 0.4436, 0.681], ["F", "1a", 0.8997, 0.3223, 0.2093]], "relaxed_in": "r²SCAN+U (U = 2.3 eV on Co)", "starting_structure": "a calculated one from the Alexandria database"}, "values": {"refractive_index_at_long_wavelengths": 1.48, "electronic_permittivity": 2.18, "refractive_index_at_589_nm": 1.49, "refractive_index_at_589_nm_by_polarisation": {"at 55° from a": 1.47, "at 30° from b": 1.47, "at 30° from c": 1.53}, "birefringence_at_long_wavelengths": 0.056, "birefringence_at_589_nm": 0.063, "abbe_number": 37, "onset_of_direct_absorption_at_1_per_μm_eV": 4.35, "onset_above_band_gap_eV": 0.04, "onset_of_direct_absorption_at_10_per_μm_eV": 5.24, "direct_absorption_at_589_nm_per_μm": 0, "efficiency_of_an_ideal_solar_cell_0.5_μm_thick_by_direct_absorption_percent": 0.0}, "ground_state": {"method": "r²SCAN+U", "program": "dft", "energy_above_hull_meV_per_atom": 20, "magnetic_order": "antiferromagnetic", "kind_of_order_is_decided_in_this_method": false}, "notes_on_the_results": {"notes": ["Every transition is moved up by 1.61 eV, which makes the least direct gap 4.31 eV, as in HSE06. That is also its band gap.", "The transition across r²SCAN+U's least direct gap is forbidden or nearly so: its Kane energy 2|p|²/m is under 0.01 eV. No transition at that point up to 3.0 eV higher has a mean Kane energy of 1 eV.", "Some polarisation reaches 1 per μm at 4.33 eV, and each has done so by 4.50 eV. But they don't all reach it at once until 5.08 eV.", "Up to 11 eV, the mean ε₂, smoothed by 0.1 eV, has peaks of 1.4 at 5.7 eV and 1.6 at 8.0 eV.", "The remaining notes are on the crystal's structure and ground state.", "The crystal's relaxation began in space group R3 with 10 atoms in the primitive cell, and didn't keep that symmetry.", "The magnetic order is undecided, since the lowest states are too close to rank with confidence."]}, "run_times": {"this_property": ["HSE06 single point (20 atoms, 32 k-points, spin-polarised): 39 s on 16 vCPUs (AMD EPYC).", "r²SCAN+U single point with independent-particle optics (20 atoms, 192 k-points, 48-point k-mesh for the optics, 136 bands, k·p interpolation between the k-points, spin-polarised): 54 s on 16 vCPUs (AMD EPYC).", "r²SCAN+U single point with independent-particle optics (20 atoms, 192 k-points, 1 k-point for the optics, 40 empty bands, spin-polarised): 83 s on 16 vCPUs (AMD EPYC).", "Together these used 47 vCPU-minutes."]}}